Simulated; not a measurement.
{"material": "amorphous Hf₅₉Nb₂₃Al₁₈ oxide", "family": "amorphous high-κ oxides", "design": {"base": "Hf", "second": "Nb", "second_percent": 23, "third": "Al", "third_percent": 18, "fourth": null, "fourth_percent": 0, "nitrogen": 0}, "nominal_atomic_percent": {"Al": 5.95, "Hf": 19.5, "Nb": 7.6, "O": 66.94}, "method": "The learned potential PET-MAD-S 1.6 cooled 6 melts of about 103 atoms (starting temperature 4100 to 4500 K) at 91 to 98 K/ps, with its pressure corrected to DFT's, to 45% of their starting temperature, and then to 300 K in a few ps. r²SCAN+rVV10 then relaxed each glass's atoms and volume at 0 K. Springs kept the hot anions from pairing. So fast a quench leaves more disorder than a real glass has, and the composition may really crystallise or unmix. VASP then calculated the cells in r²SCAN+rVV10 at one k-point, without spin. A cell counts as relaxed if no force is over 0.15 eV/Å. A learned potential proposes how the ions follow a strain or a field, and directions in which it slides are pinned. That can leave one cell's modulus a fifth too high. The moduli are Voigt's averages, an upper bound. Neighbours are counted within 1.32 times the cation's usual distance to its three nearest anions, and their means are over the cations. The mean bond length averages each kind of bond's median. The formation energy is from the elements' crystals and molecules, whose runs had their own cutoff and k-meshes, with no correction. The electrons' responses are plain r²SCAN's. The spectrum is of independent electrons on a finer mesh, with the empty bands raised by HSE06's shift. Tauc's line is fitted where α is 30,000 to 200,000 per cm, and no gap is given where it ends well below the cells' lowest transitions. The index is at 633 nm, from ε∞ in a finite field, with that spectrum's dispersion.", "check_against_measurements": {"summary": "Against measurements on dense films and bulk glasses of oxides and oxynitrides, this method's mean error, and its root-mean-square error in a change, were: density 1% low and 5% (45 cases); Young's modulus 18% low and 21% (29 cases); index 1% high and 3% (34 cases); dielectric constant κ 3% low and 37% (76 cases); Tauc gap 13% low and 23% (31 cases, and 1 with no value). Over amorphous materials of all sorts, they were 1% high and 2% for 50 bond lengths, and 1% high and 13% for 53 coordination numbers. No formation energy or thermal conductivity was compared.", "properties": {"density": {"bar": "met", "least_change_taken_as_resolved": "12%"}, "Young's modulus": {"bar": "missed, with an error in a change of 21% (23% among films), against a bar of 11% and 64% for predicting no change", "least_change_taken_as_resolved": "26%"}, "refractive index": {"bar": "missed, with an error in a change of 4.1% among films, against a bar of 3.5% and 19% for predicting no change", "least_change_taken_as_resolved": "7%"}, "dielectric constant κ": {"bar": "missed, with an error in a change of 37% (45% among films), against a bar of 15% and 90% for predicting no change", "least_change_taken_as_resolved": "57%"}, "Tauc gap": {"bar": "missed, with an error in a change of 23%, against a bar of 9% and 39% for predicting no change", "least_change_taken_as_resolved": "26%"}, "mean bond length": {"bar": "missed, with an error in a change of 2.7% among films, against a bar of 2% and 22% for predicting no change", "least_change_taken_as_resolved": "4%"}, "mean coordination number": {"bar": "missed, with an error in a change of 13% (15% among films), against a bar of 10% and 69% for predicting no change", "least_change_taken_as_resolved": "17%"}}}, "density_g_per_cm3": {"mean": 7.491, "standard_error": 0.037, "cells": 6}, "youngs_modulus_gpa": {"mean": 151.326, "standard_error": 7.864, "cells": 6}, "refractive_index": {"mean": 2.107, "standard_error": 0.01, "cells": 4}, "static_dielectric_constant": {"mean": 19.235, "standard_error": 0.799, "cells": 4}, "tauc_gap_ev": {"mean": 4.397, "standard_error": 0.084, "cells": 4}, "mean_coordination": {"mean": 6.118, "standard_error": 0.036, "cells": 6}, "mean_bond_length_angstrom": {"mean": 2.045, "standard_error": 0.003, "cells": 6}, "formation_energy_ev_per_atom": {"mean": -3.425, "standard_error": 0.004, "cells": 6}, "reuss_lower_bound_on_youngs_modulus_gpa": 143.114, "neighbours": {"Al": {"O": {"number": 4.892, "median_distance_angstrom": 1.828}}, "Hf": {"O": {"number": 6.525, "median_distance_angstrom": 2.11}}, "Nb": {"O": {"number": 6.043, "median_distance_angstrom": 2.005}}, "O": {"Al": {"number": 0.438, "median_distance_angstrom": 1.828}, "Hf": {"number": 1.896, "median_distance_angstrom": 2.11}, "Nb": {"number": 0.688, "median_distance_angstrom": 2.005}}}, "spectrum": {"note": "Near and below the gap it includes the defect states that so fast a quench leaves.", "photon_energy_ev": [3.4, 3.9, 4.4, 4.9, 5.4, 5.9, 6.4, 6.9, 7.4], "epsilon_2": [0.0, 0.001, 0.043, 0.33, 1.109, 2.084, 2.802, 3.358, 4.13]}, "notes_on_the_results": {"remarks": ["HSE06's highest filled and lowest empty levels at Γ, which may be a defect's, lie 3.81, 4.42, 4.59, 4.73 eV apart in the cells. It puts the six levels on each side of the gap 1.12 eV further apart, on average, than r²SCAN does.", "Tauc's line is fitted to the cells' mean r²SCAN spectrum of independent electrons, raised by that much, where α is 30,000 to 200,000 cm⁻¹. α first reaches 10,000 cm⁻¹ at 4.65 eV and 100,000 cm⁻¹ at 5.35 eV.", "The cells' own indices are 2.130, 2.116, 2.100, 2.081, and those cells' mean density is 7.526 g/cm³."]}, "run_times": ["melt and quench on the learned potential PET-MAD-S 1.6 (with VASP's single points, to correct its pressure), 6 runs (102 to 103 atoms): 7,420 to 8,593 s each on 4 vCPUs (AMD EPYC).", "r²SCAN+rVV10 relaxation in VASP, 6 runs (102 to 103 atoms): 278 to 763 s each on 16 vCPUs (AMD EPYC, Intel Xeon).", "r²SCAN response to a field in VASP, 4 runs (102 to 103 atoms): 1,855 to 2,307 s each on 16 vCPUs (AMD EPYC).", "r²SCAN+rVV10 force constants in VASP, 4 runs (102 to 103 atoms): 578 to 1,074 s each on 16 vCPUs (AMD EPYC, Intel Xeon).", "r²SCAN+rVV10 elastic constants in VASP, 6 runs (102 to 103 atoms): 913 to 1,462 s each on 16 vCPUs (AMD EPYC).", "HSE06 levels in VASP, 4 runs (102 to 103 atoms): 204 to 348 s each on 16 vCPUs (AMD EPYC).", "r²SCAN optical spectrum in VASP, 4 runs (102 to 103 atoms): 586 to 820 s each on 16 vCPUs (AMD EPYC)."]}